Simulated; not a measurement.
{"formula": "LiEuPSe4", "space_group": "Ama2", "property": "relaxed structure and ground state", "method": {"name": "revPBE+D3", "program": "dft", "in_general": "The crystal is relaxed with density functional theory in a plane-wave PAW code, using revPBE+D3, with spin. That is revPBE, a GGA functional, with the D3(BJ) correction for dispersion forces. DFT starts from a learned potential's guess (PET-MAD or PET-OMat) where that lies near the starting structure, and from the starting structure too where the guess goes far. A few collinear magnetic orders are tried wherever a moment survives, and the relaxation keeps the starting symmetry unless such an order lowers it. All this is at 0 K, for perfectly ordered crystals, without zero-point energy, spin–orbit coupling or a Hubbard U.", "caveats": ["The ground state's runs didn't search the filling of the open d or f shell, so a state of lower energy, perhaps with a gap, may have been missed."]}, "notes": ["Eu's 4f electrons are in the valence. Functionals often place such levels poorly, and we haven't tested revPBE+D3 on them."], "caution": "Some of these results are doubtful; see the notes after them.", "structure": {"cell": {"a": 9.615, "b": 9.658, "c": 7.103}, "sites": [["Li", "4a", 0, 0, 0], ["Eu", "4a", 0, 0, 0.4723], ["P", "4b", 0.25, 0.2086, 0.9808], ["Se", "4b", 0.25, 0.0139, 0.1589], ["Se", "4b", 0.25, 0.3903, 0.1739], ["Se", "8c", 0.0543, 0.21, 0.8082]], "relaxed_in": "revPBE+D3", "starting_structure": "a calculated one from the Materials Project", "before_relaxation": {"space_group": "Ama2", "cell": {"a": 9.713, "b": 10.012, "c": 7.593}, "sites": [["Li", "4a", 0, 0, 0], ["Eu", "4a", 0, 0, 0.4746], ["P", "4b", 0.25, 0.2159, 0.9989], ["Se", "4b", 0.25, 0.0291, 0.1695], ["Se", "4b", 0.25, 0.3995, 0.1691], ["Se", "8c", 0.0569, 0.213, 0.8348]]}}, "values": {"volume_Å3_per_atom": 23.56, "density_g_per_cm3": 5.09, "formation_energy_eV_per_atom": -0.914, "band_gap_eV": 0.06, "least_direct_gap_eV": 0.09, "magnetic_order": "antiferromagnetic", "net_spin_moment_μB_per_formula_unit": 0.0, "largest_atomic_spin_moment_μB": 6.74}, "notes_on_the_results": {"notes": ["Relaxed LiEuPSe₄: space group Ama2, 14 atoms in the primitive cell, 23.56 Å³ per atom, 5.09 g/cm³", "Neighbours: Li has 4 Se (2 at 2.50 and 2 at 2.66 Å) and 1 Eu at 3.35 Å [LiSe₄, with angles of 90, 114, 117 and 130°]. Eu has 8 Se at 2.99 to 3.28 Å and 1 Li at 3.35 Å. P has 4 Se (1 at 2.23, 2 at 2.25 and 1 at 2.27 Å). Se1 has 1 P at 2.27 Å, 2 Li at 2.66 Å and 2 Eu at 3.28 Å. Se2 has 1 P at 2.23 Å and 2 Eu at 2.99 Å. Se3 has 1 P at 2.25 Å, 1 Li at 2.50 Å and 2 Eu at 3.08 and 3.17 Å.", "Formation energy: −0.914 eV per atom, from bcc Li (space group Im-3m), bcc Eu (space group Im-3m, antiferromagnetic in revPBE+D3), black P (space group Cmce; measured enthalpies usually start from red P or else from white P, which lies higher) and trigonal Se (space group P3_121).", "Magnetism: undecided, since the lowest states are too close to rank with confidence. One has a net moment of 6.9 μB per formula unit, and the results here are for another, which is antiferromagnetic, with no net moment. Spins are opposed in all of the Eu–Eu pairs at 4.81 Å and in none at 5.99 Å. The spins form alternating (100) layers, 4.8 Å apart. The pairs that Se bridges at over 140° are Eu–Se–Eu at 5.99 Å (147°), all parallel. The moments within atomic spheres, whose radii are about 0.4 of each atom's shortest bond and so grow with it, are Eu ±6.74 μB.", "This is the lowest state found from nine collinear starts. On the structure relaxed from parallel spins, rougher runs with fewer k-points give the states these energies in meV per Eu, by the share of Eu–Eu pairs that are opposed: this order (all at 4.81 Å and none at 5.99 Å), −5.9; none at 4.81 Å and all at 5.99 Å, −5.9; half at 4.81 Å and half at 5.99 Å, −4.3; half at 4.81 Å and all at 5.99 Å, −4.1; parallel, 0. With the full k-points, and relaxed only where that promised a gain, this state lies 3.4 meV per Eu below parallel spins. Relaxing this order promised next to no gain, so its structure is the one to which the parallel start relaxed. The list leaves out further states, from −3.4 up.", "Band gap (revPBE+D3): 0.06 eV, indirect, from a point near k = (0.18, 0.26, 0) to the zone-boundary point k = (0, 1, 0). The least direct gap is 0.09 eV, at the zone-boundary point k = (0, 1, 0). Here k is in the reciprocal axes of the conventional cell."]}, "run_times": {"this_calculation": ["revPBE+D3 single point, 7 runs (14 atoms, spin-polarised): from 21 s to 55 s (both of those: 96 k-points, light settings) on 4 vCPUs, summing to 3.2 min.", "revPBE+D3 single point, 9 runs (spin-polarised): from 17 s (28 atoms, 48 k-points, light settings) to 38 s (14 atoms, 288 k-points) on 16 vCPUs, summing to 4.1 min.", "revPBE+D3 relaxation, 2 runs (14 atoms, spin-polarised): 16 s (144 k-points, 2 steps) and 23 s (108 k-points, 8 steps) on 16 vCPUs (AMD EPYC).", "revPBE+D3 single point with band energies, 2 runs (14 atoms, 288 k-points, spin-polarised): 63 s (bands at 55 k-points) and 2.9 min (bands at 221 k-points) on 16 vCPUs (Intel Xeon).", "s-dftd3, D3 dispersion energies at several volumes (14 atoms): 1 s on 4 vCPUs (AMD EPYC).", "Together these used 2.5 vCPU-hours."]}}